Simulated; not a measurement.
{"material": "amorphous La₈₂Zr₁₈ oxide", "nominal_atomic_percent": {"La": 31.66, "O": 61.39, "Zr": 6.95}, "how_its_cells_were_made": "The learned potential PET-MAD-S 1.6 cooled 6 melts of about 101 atoms (starting temperature 3500 to 4000 K) at 77 to 250 K/ps, with its pressure corrected to DFT's, to 45% of their starting temperature, and then to 300 K in a few ps. VASP, in r²SCAN+rVV10 without spin, then relaxed each glass's atoms and volume at 0 K. Springs kept the hot anions from pairing. So fast a quench leaves more disorder than a real glass has, and the composition may really crystallise or unmix.", "cell": "Number 3 of 6. One cell's values scatter about the glass's.", "atoms_in_the_cell": {"La": 32, "O": 62, "Zr": 7}, "structure": {"method": "A learned potential's quench, last relaxed in r²SCAN+rVV10 by our DFT code.", "cubic_cell_side_angstrom": 11.765, "positions_angstrom": {"La": [[7.7, 6.51, 4.55], [8.65, 10.14, 3.56], [4.39, 10.13, 8.1], [10.81, 11.59, 11.74], [5.03, 3.85, 11.24], [11.32, 7.42, 11.71], [6.61, 0.49, 6.47], [3.32, 9.0, 0.05], [0.01, 2.05, 7.68], [9.08, 2.89, 5.35], [3.36, 1.63, 8.79], [10.27, 5.54, 8.17], [10.29, 10.9, 6.38], [1.95, 11.19, 5.53], [5.91, 6.83, 1.49], [8.68, 4.19, 11.27], [2.42, 0.75, 0.72], [0.36, 3.32, 10.99], [8.3, 1.66, 1.95], [6.85, 6.91, 9.64], [2.28, 5.38, 1.57], [1.46, 4.82, 5.7], [2.35, 5.83, 9.51], [5.24, 0.05, 3.07], [3.76, 8.08, 4.11], [5.76, 3.82, 3.35], [8.61, 1.23, 9.37], [1.09, 10.45, 9.36], [0.72, 2.03, 3.5], [11.28, 7.64, 4.63], [5.78, 0.14, 11.18], [5.16, 5.08, 6.91]], "O": [[0.2, 6.65, 6.84], [3.88, 4.13, 4.88], [9.82, 1.86, 0.19], [2.19, 9.89, 3.43], [7.7, 8.24, 2.32], [4.66, 2.83, 7.26], [10.75, 5.06, 0.75], [8.36, 10.84, 10.76], [1.81, 2.46, 5.84], [3.5, 10.84, 10.11], [7.16, 2.34, 10.97], [6.17, 8.89, 8.49], [6.03, 8.71, 11.71], [3.08, 1.05, 3.75], [9.89, 9.92, 1.38], [6.71, 6.91, 6.66], [7.22, 4.32, 5.3], [4.25, 11.05, 1.15], [6.47, 10.05, 5.49], [5.91, 1.87, 1.88], [11.5, 0.78, 5.56], [7.26, 11.1, 1.64], [10.26, 3.02, 9.39], [10.54, 11.4, 8.88], [0.27, 0.16, 2.06], [8.76, 1.47, 7.08], [0.93, 0.96, 10.68], [8.24, 4.16, 2.25], [0.57, 4.59, 3.41], [8.74, 8.13, 10.95], [1.62, 3.37, 8.76], [8.94, 8.53, 5.36], [6.78, 5.5, 11.59], [1.71, 0.24, 7.82], [11.04, 9.96, 4.1], [8.31, 0.57, 4.23], [11.1, 9.11, 10.11], [0.09, 7.85, 2.3], [8.9, 7.93, 8.21], [4.06, 0.26, 6.44], [0.51, 9.52, 6.77], [4.85, 5.42, 9.33], [2.46, 8.42, 8.82], [10.24, 2.68, 3.24], [5.67, 1.81, 4.67], [3.25, 9.22, 6.16], [1.88, 7.14, 4.83], [4.09, 1.71, 11.01], [10.91, 3.89, 6.45], [2.65, 4.42, 11.27], [2.98, 6.1, 7.12], [9.87, 5.83, 4.12], [5.93, 0.33, 8.78], [4.52, 4.76, 1.57], [11.66, 5.72, 9.95], [8.32, 10.51, 7.7], [8.28, 5.18, 9.24], [1.19, 10.04, 0.39], [5.56, 6.43, 3.8], [3.72, 7.58, 1.86], [1.87, 7.08, 11.58], [1.42, 2.8, 1.37]], "Zr": [[3.79, 2.17, 5.47], [7.44, 8.81, 6.86], [7.91, 9.37, 0.57], [10.36, 4.6, 2.65], [0.48, 9.87, 2.4], [1.86, 7.92, 6.95], [9.3, 9.52, 9.39]]}}, "density": {"method": "The volume that VASP's r²SCAN+rVV10 gave after the learned potential's quench.", "known_error": "It was 4% from the measured density (root mean square) in 45 oxide glasses and dense films.", "g_per_cm3": 6.19}, "thermal_conductivity": {"method": "Calculated by the harmonic theory of Allen and Feldman, in r²SCAN+rVV10 without spin, by our plane-wave PAW DFT code. That relaxed the cell's atoms again at its volume, to 0.003 eV/Å, and found its force constants by perturbation theory, at 500 eV and Γ. They were interpolated to 4×4×4 wavevectors, with the long-ranged forces of the Born charges. A mode's diffusivity sums its couplings to the others by the heat flux, and we gave that sum's delta function a Gaussian's standard deviation of 0.83 meV, which is four spacings of the lower half of the modes. The modes have Bose–Einstein statistics, and the structure is frozen at every temperature. Anharmonicity, the long free paths of sound waves, any electrons' heat and a film's interfaces are left out.", "known_error": "It usually reads low, and it failed its check on films. For about 55 bulk oxide glasses at room temperature, it gave a median 0.8 of the measured value, and 0.65 to 1.1 for eight in ten. About a quarter of those were measured as diffusivities, which we multiplied by our own heat capacities. For 19 oxide and nitride films the median was 0.8 too, but that range was 0.5 to 1.6, and it predicted the changes between one laboratory's films no better than assuming none. In–Zn and In–Ga–Zn oxides read 0.45 to 0.75, and no oxide of Hf or Zr could be checked. Other temperatures are nearly unchecked, and the cold values can be much lower still, as Si₃N₄'s was at 100 K.", "at_300_k_w_per_m_k": 0.753, "along_x_y_and_z_at_300_k_w_per_m_k": [0.755, 0.713, 0.792], "by_temperature_w_per_m_k": {"100 K": 0.438, "150 K": 0.574, "200 K": 0.661, "250 K": 0.717, "300 K": 0.753, "400 K": 0.796, "500 K": 0.818, "600 K": 0.831}}, "dielectric_response": {"method": "Perturbation theory in r²SCAN+rVV10 by our DFT code, on a shifted 2×2×2 mesh, with the ions' part from the harmonic modes at Γ. One soft mode can dominate that part in a cell.", "known_error": "These weren't themselves checked against measurements. In 356 oxide cells both constants were a median 2% above those of a method in VASP, whose static constant erred by about 25% against measured oxides. That one was 1.6 to 1.8 times too high for five of nine films with much La or Zr, and only 0.4 to 0.6 of the four highest measured constants, those of Nb₂O₅, SrTa₂O₆, LaLuO₃ and a bismuth borate.", "electronic_dielectric_constant": 4.4, "static_dielectric_constant": 29.7, "mean_born_charges_e": {"La": 4.11, "O": -2.66, "Zr": 4.77}}, "notes_on_the_results": {"remarks": ["1 of the 6 melts showed Bragg peaks at first, and ended amorphous only when cooled again, faster."]}, "run_times": ["r²SCAN+rVV10 relaxation, perturbation theory with a field and Allen–Feldman sums in our DFT code (101 atoms): 735 s on 16 vCPUs (AMD EPYC)."]}